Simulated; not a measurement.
{"property": "XPS core-level shifts at a defect", "host": "β-Si₃N₄", "formula": "Si3N4", "space_group": "P6_3/m", "defect": "a vacancy of N", "symbol": "v_N(-1)", "charge": -1, "series": ["Core-level shifts of the host's atoms around native defects in β-Si₃N₄"], "method": "Every value is calculated by DFT, and not measured, in the plane-wave PAW program VASP 6.6.1. The cell has 168 sites, on a lattice from r²SCAN in our DFT code, with one mean-value k-point, a cutoff of 410 eV and the PAW files N and Si_GW. The start is the lowest state of this charge in an earlier search of many sites, shapes and spins, in r²SCAN and HSE06. Its relaxation is in the meta-GGA r²SCAN, as a closed shell. That state's bonds, charges and core levels are used to choose at most three atoms, within 5.5 Å of the defect. On that structure, r²SCAN, the screened hybrid HSE06 and the GGA PBEsol give each one's binding energy as the difference of two total energies (ΔSCF), without and with a whole core hole. Its electron leaves the cell, the valence electrons relax, and the atoms and the other core electrons are held. The hole has no spin, and there is no spin–orbit coupling. Such an energy holds a constant of the PAW file, so only its shift is given, from a reference in the same supercell. Our own code aligns each cell with the perfect one by its far atoms' core levels, and takes out the potential of a charged defect's images, as Kumagai and Oba's point charges (Phys. Rev. B 89, 195205) in the crystal's calculated static permittivity. Bader charges are from critic2, with the smooth valence density summed in the whole density's basins, so they can differ from all-electron ones. The warm-ups start from neutral atoms' density, which in a charged cell draws a harmless warning from VASP's mixer (BRMIX).", "definitions": "A positive shift is to a higher binding energy. It's that between two peaks of one sample, with one Fermi level, in the limit of few defects. A defect that moves the Fermi level also moves all the peaks together, which isn't counted. A charged defect's own potential is counted, with no screening by free carriers or by a nearby defect of the other sign. The initial-state part is from the Kohn–Sham core level in the ground state, and the screening part is the rest, which is negative where the electrons screen the hole better than at the reference. The final state is the one that an SCF with a closed shell reached, and there are no satellites, widths or intensities. Few atoms lie beside a dilute defect, so a shift doesn't show that its peak could be seen. A small v is a vacancy.", "lab_check": "This method missed its lab check, whose mark was a mean miss of 25%. On 36 shifts of a host's atom with one or two known bonds changed, r²SCAN's mean miss was 0.63 eV, or 56% of the measured shifts' mean size (59% in HSE06 and 52% in PBEsol). Of the 34 that were measured at 0.3 eV or more, it gave 33 the right sign and 1 almost no shift, but it gave the smaller shift of Si–H in silicon the wrong sign. All are lines of O, C, Si, Ge or As, so no metal's line was checked, and none was measured at a lone defect in a bulk crystal. They are of the same bond at a surface, at an interface or in a film, where its strain, screening and charge differ. Our shift was too large in 13 of the 14 where our defect was charged (mostly O–H), and too small in 15 of the 22 where it was neutral. On 6 shifts between two forms of a guest, mostly in heavily doped or implanted samples, r²SCAN's mean miss was 2.55 eV (89%), with every sign right. Most of that miss is from two shifts in SiO₂ between forms of opposite charge, which it made about 2.5 times too large.", "known_error": "In our tests in r²SCAN, a cell about twice as large moved 35 shifts at 16 charged defects by a mean 0.02 eV (1.5% of their mean size) and at most 0.08, and 12 shifts at 6 neutral ones by a mean 0.04 eV (6%) and at most 0.15, at a deep defect in silicon. A cutoff of 600 eV with harder PAW files for the light elements moved 20 shifts by a mean 0.01 eV (0.7%). Like atoms' core levels in the perfect cells differ by up to 0.04 eV, and mostly by under 0.01, so a shift of under 0.1 eV means little. Searching 61 defects again, with three times the random moves, found a lower state at 7 of their 183 stable charges (4%).", "notes": ["Any electrons in the empty site are counted in its neighbours' Bader charges, and can be shared out unevenly among like atoms, so only their sum is reliable.", "In our tests on a few gas molecules, the frozen core of this PAW file for Si made Si 2p shifts about 10% larger than all-electron ΔSCF's in PySCF with bonds to F or Cl, and about 20% with bonds to O."], "lines": [{"line": "Si 2p", "atom": "Si2", "which": "the Si whose bonds the defect changes most, or one of several such, which is on or near a site of its own, 1.7 Å from the nearest part of the defect", "neighbours_in_r²SCAN": "3 N at 1.73 to 1.80 Å", "Bader_charge_in_r²SCAN_e": 1.94, "against": "the line of Si in the perfect crystal", "shift_eV": {"r²SCAN": -1.88, "HSE06": -1.85, "PBEsol": -1.73}, "agreement_between_methods": "The three methods agree on the sign. They span 0.15 eV, or 8% of their mean size.", "parts_in_r²SCAN_eV": {"initial_state": -1.35, "screening": -0.53}, "alignment_and_images_included_in_r²SCAN_eV": -0.46, "reference_sites_in_r²SCAN": [{"neighbours": "4 N at 1.73 to 1.74 Å", "Bader_charge_e": 3.08}]}, {"line": "N 1s", "atom": "N11", "which": "of the N at and around the defect, the one with the largest initial-state shift, which is on or near a site of its own, 3.1 Å from the nearest part of the defect", "neighbours_in_r²SCAN": "3 Si at 1.68 to 1.73 Å", "Bader_charge_in_r²SCAN_e": -2.34, "against": "the line of N on the same kind of site in the perfect crystal", "shift_eV": {"r²SCAN": -1.08, "HSE06": -1.09, "PBEsol": -1.03}, "shift_from_the_mean_line_of_all_its_sites_eV": {"r²SCAN": -0.98, "HSE06": -0.99, "PBEsol": -0.94}, "agreement_between_methods": "The three methods agree on the sign. They span 0.06 eV, or 6% of their mean size.", "parts_in_r²SCAN_eV": {"initial_state": -1.02, "screening": -0.06}, "alignment_and_images_included_in_r²SCAN_eV": -0.44, "reference_sites_in_r²SCAN": [{"is_this_atom's": true, "share": 0.75, "neighbours": "3 Si at 1.73 to 1.74 Å", "Bader_charge_e": -2.31, "shift_from_the_mean_eV": 0.1}, {"share": 0.25, "neighbours": "3 Si at 1.73 Å", "Bader_charge_e": -2.31, "shift_from_the_mean_eV": -0.3}]}], "structure_in_r²SCAN": {"shape": "A 3-fold site of N is empty. Of the host's other atoms, these have drawn together: Si–Si from 3.05 to 2.52 Å and Si–Si from 3.05 to 2.52 Å. The empty site of N is of kind 1 of 2, which has 3 Si at 1.73 to 1.74 Å in the perfect crystal.", "largest_force_eV_per_Å": 0.02, "triplet_above_the_closed_shell_at_this_structure_and_k_point_eV": 1.86, "nearest_and_most_shifted_atoms": {"columns": "atom, x, y and z (Å from the defect's middle), Bader charge (e), and initial-state shift (eV; N 1s and Si 2p) from its own site in the perfect crystal, or for one of the defect's own atoms from its reference", "rows": ["Si1 -1.147 0.509 -0.003 +2.31 -0.50", "Si2 0.679 -0.326 1.520 +1.94 -1.35", "Si3 0.676 -0.328 -1.524 +1.95 -1.34", "N4 -1.265 2.328 -0.004 -2.29 -0.48", "N5 -2.304 0.128 1.427 -2.28 -0.79", "N6 -2.306 0.131 -1.433 -2.28 -0.80", "N7 0.948 -2.109 1.453 -2.30 -0.40", "N8 0.948 -2.110 -1.458 -2.30 -0.39", "N9 2.360 0.249 -1.462 -2.30 -0.41", "N10 2.363 0.249 1.465 -2.30 -0.42", "N11 -0.006 0.013 3.073 -2.34 -1.02", "N12 -0.006 0.014 -3.077 -2.34 -1.01", "Si13 0.253 3.117 0.000 +3.08 -0.59", "Si14 1.016 -3.058 -0.002 +3.07 -0.38", "N15 1.086 2.690 1.460 -2.32 -0.45", "N16 1.085 2.691 -1.460 -2.31 -0.45", "Si17 0.850 -0.457 4.441 +3.09 -0.73", "Si18 0.850 -0.458 -4.445 +3.09 -0.72"]}, "primitive_cell_Å": ["0.0000 0.0000 -2.9061", "3.8027 -6.5865 0.0000", "-7.6055 0.0000 0.0000"], "supercell_matrix": [[0, 2, 1], [0, 1, -1], [-4, -1, 0]], "nearest_image_Å": 13.2}, "run_times": ["r²SCAN relaxation in VASP, with core levels and a triplet's single point (167 atoms): 672 s on 16 vCPUs (AMD EPYC).", "r²SCAN relaxation of the perfect cell in VASP, with core levels and Bader charges (168 atoms): 447 s on 16 vCPUs (AMD EPYC).", "r²SCAN single point in VASP, and its Bader charges in critic2, 2 runs (167 to 168 atoms): 265 to 366 s each on 16 vCPUs (AMD EPYC).", "r²SCAN single points without a core hole and with each, in VASP, from a semilocal warm-up, 3 runs (167 to 168 atoms): 364 to 740 s each on 16 vCPUs (AMD EPYC).", "HSE06 single point without a core hole, in VASP, from a semilocal warm-up, 2 runs (167 to 168 atoms): 684 to 715 s each on 16 vCPUs (AMD EPYC, Intel Xeon).", "HSE06 single point with a core hole, in VASP, from a semilocal warm-up, 5 runs (167 to 168 atoms): 758 to 1,019 s each on 16 vCPUs (AMD EPYC, Intel Xeon).", "PBEsol single points without a core hole and with each, in VASP, from a semilocal warm-up, 3 runs (167 to 168 atoms): 148 to 584 s each on 16 vCPUs (AMD EPYC, Intel Xeon).", "PBEsol single point without a core hole, in VASP, from a semilocal warm-up (168 atoms): 168 s on 16 vCPUs (AMD EPYC)."]}